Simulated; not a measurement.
{"formula": "LaBiOS2", "space_group": "P4/nmm", "property": "quasiparticle band gap", "method": {"name": "G₀W₀ from r²SCAN, without phonons or spin–orbit coupling, but for the values that name the coupling", "program": "dft", "known_error": "In our tests on nine simple compounds of Tl, Pb or Bi, G₀W₀ from r²SCAN was 0.3 eV too wide on average with spin–orbit coupling."}, "notes": ["For the gap with spin–orbit coupling, each band edge is moved as the coupling moves it in r²SCAN.", "The DFT code gives the quasiparticle levels, and our own scripts extrapolate them in plane waves and k-points and interpolate them onto a denser mesh of k-points.", "Coordinates of k are in the reciprocal axes of the conventional cell.", "The remaining notes are on the crystal's structure and ground state.", "The ground state's two gaps alone don't show whether spin–orbit coupling has inverted the bands."], "caution": "The crystal's structure or ground state is in some doubt; see the notes after the results.", "structure": {"origin_choice": 2, "cell": {"a": 4.031, "c": 13.976}, "sites": [["La", "2c", 0.25, 0.25, 0.0895], ["Bi", "2c", 0.25, 0.25, 0.6303], ["O", "2a", 0.75, 0.25, 0], ["S", "2c", 0.25, 0.25, 0.3902], ["S", "2c", 0.25, 0.25, 0.8084]], "relaxed_in": "r²SCAN+rVV10", "starting_structure": "a calculated one from the Materials Project"}, "values": {"band_gap_eV": 1.37, "gap_type": "direct", "valence_top_at": "near k = (0.48, 0, 0)", "conduction_bottom_at": "near k = (0.48, 0, 0)", "least_direct_gap_eV": 1.37, "numerical_error_eV": 0.06, "quasiparticle_weight_at_valence_top": 0.76, "quasiparticle_weight_at_conduction_bottom": 0.78, "gap_between_the_same_states_in_r²SCAN_eV": 1.04, "gap_between_the_same_states_with_bare_exchange_eV": 5.1, "band_gap_with_spin_orbit_eV": 0.83, "least_direct_gap_with_spin_orbit_eV": 0.83}, "measured": ["Measured: band gap 1.1 eV (layered BiS2-type, ceramic, 300 K, ultraviolet photoemission).", "Measured: band gap 1.0 eV (tetragonal layered, CeOBiS2 type, powder, diffuse reflectance).", "Measured: optical gap 1.0 eV (from a Tauc plot that assumes a direct transition, at an unstated temperature, by diffuse reflectance, on a powder)."], "ground_state": {"method": "r²SCAN+rVV10", "program": "dft", "energy_above_hull_meV_per_atom": 0, "band_gap_eV": 1.02, "band_gap_with_spin_orbit_eV": 0.48, "magnetic_order": "none"}, "notes_on_the_results": {"notes": ["G₀W₀ starts from r²SCAN without rVV10, whose gap on this structure is 1.04 eV.", "On 72 k-points, with the screening and the empty bands cut off at 100 eV, G₀W₀'s gap is an unconverged 1.23 eV. Extrapolating the mesh, from 36 and 72 points, changes that by +0.01 eV. Extrapolating the basis, by runs with harder PAW files and cutoffs of up to 260 eV on a coarser mesh, and by a remainder that is fitted to higher cutoffs in small cells, changes it by +0.14 eV. An edge lies between the mesh's points, where the correction is interpolated. The numerical error is about ±0.06 eV, mostly from the basis.", "With the coupling, r²SCAN's least direct gap is 0.49 eV. Its bands are taken not to be inverted, since the states on the gap's two sides don't exchange their weights on the elements.", "The remaining notes are on the crystal's structure and ground state.", "Learned potentials relaxed some other structures of this formula and put them higher, and DFT didn't calculate them, so one may still be lower."]}, "run_times": {"this_property": ["G₀W₀@r²SCAN quasiparticle energies with their ground state (10 atoms, 36 k-points, 560 bands, 100 eV screening cutoff): 72 s on 4 vCPUs (AMD EPYC).", "G₀W₀@r²SCAN quasiparticle energies with their ground state (10 atoms, 72 k-points, 560 bands, 100 eV screening cutoff): 87 s on 16 vCPUs (AMD EPYC).", "G₀W₀@r²SCAN quasiparticle energies with their ground state, 3 runs (10 atoms, 4 k-points): from 17 s (560 bands, 100 eV screening cutoff) to 51 s (1,145 bands, 165 eV screening cutoff) on 4 vCPUs (AMD EPYC), summing to 97 s.", "G₀W₀@r²SCAN quasiparticle energies with their ground state (10 atoms, 4 k-points, 2,214 bands, 260 eV screening cutoff): 51 s on 16 vCPUs (Intel Xeon).", "r²SCAN+rVV10 single point with band energies (10 atoms, 36 k-points, bands at 14 k-points): 10 s on 4 vCPUs (Intel Xeon Platinum 8375C).", "r²SCAN single point, 2 runs (10 atoms): 9 s (36 k-points) and 12 s (243 k-points) on 4 vCPUs (AMD EPYC).", "r²SCAN single point with band energies, 5 runs (10 atoms, 36 k-points): from 8 s (bands at 7 k-points) to 15 s (bands at 41 k-points) on 4 vCPUs (AMD EPYC), summing to 51 s.", "r²SCAN+SOC single point with band energies (10 atoms, 36 k-points, with a search for the band edges over many further k-points): 12 s on 16 vCPUs (AMD EPYC).", "r²SCAN+SOC single point with band energies (10 atoms, 36 k-points, bands at 9 k-points): 21 s on 4 vCPUs (AMD EPYC).", "r²SCAN single point with band energies, 2 runs (10 atoms, 36 k-points): 8 s (bands at 4 k-points) and 8 s (bands at 9 k-points) on 4 vCPUs (AMD EPYC).", "r²SCAN+rVV10 single point with band energies (10 atoms, 36 k-points, bands at 4 k-points): 7 s on 4 vCPUs (AMD EPYC).", "Together these used 60 vCPU-minutes."]}}